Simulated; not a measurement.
{"formula": "TlHgBr5", "space_group": "C2/c", "property": "relaxed structure and formation energy", "method": {"name": "r²SCAN+rVV10", "program": "dft"}, "notes": ["The values with spin–orbit coupling rest on a further run, with no atom moved. All the others leave it out.", "The hull is built from a list of measured and predicted phases of these elements, in the same method. Most of those were relaxed by a learned potential and then loosely by DFT, which in a few left the potential's cell as it was.", "Without spin–orbit coupling, which lowers free atoms of Tl, Pb, Bi and Po, the cohesive energy is too high.", "A label such as Br1 counts that element's sites, in the structure's order.", "The formation energy is relative to hcp Tl, solid Hg and solid Br₂.", "Our list of phases has no other structure of this formula, so none was compared."], "caution": "Some of these results are doubtful; see the notes after them.", "structure": {"cell": {"a": 10.461, "b": 9.974, "c": 10.252, "beta": 115.5}, "sites": [["Tl", "4e", 0, 0.4235, 0.25], ["Hg", "4a", 0, 0, 0], ["Br", "4e", 0, 0.9184, 0.25], ["Br", "8f", 0.045, 0.2892, 0.482], ["Br", "8f", 0.216, 0.4112, 0.8536]], "relaxed_in": "r²SCAN+rVV10", "before_relaxation": {"source": "a calculated one from the Alexandria database", "space_group": "C2/c", "cell": {"a": 10.7, "b": 11.659, "c": 10.139, "beta": 117.51}, "sites": [["Tl", "4e", 0, 0.3784, 0.25], ["Hg", "4a", 0, 0, 0], ["Br", "4e", 0, 0.9152, 0.25], ["Br", "8f", 0.0204, 0.2602, 0.4778], ["Br", "8f", 0.202, 0.4615, 0.8433]]}}, "values": {"formation_energy_eV_per_atom": -0.468, "energy_above_hull_meV_per_atom": 94, "cohesive_energy_eV_per_atom": 1.97, "band_gap_eV": 0.72, "gap_is_direct": true, "least_direct_gap_eV": 0.72, "density_g_per_cm3": 5.53, "volume_Å3_per_atom": 34.48, "magnetic_order": "none", "formation_energy_with_spin_orbit_eV_per_atom": -0.458, "band_gap_with_spin_orbit_eV": 0.71, "least_direct_gap_with_spin_orbit_eV": 0.71, "dimensions_of_bonding": 3, "is_polar": false, "nearest_neighbours_Å": {"Tl–Br": 2.59, "Hg–Br": 2.69}, "neighbours": {"Tl": "4 Br (2 at 2.59 and 2 at 2.62 Å) [TlBr₄ tetrahedron, angles 100 to 119°]", "Hg": "6 Br (2 at 2.69, 2 at 2.83 and 2 at 2.94 Å) [HgBr₆ octahedron, angles 80 to 100°]", "Br1": "2 Hg at 2.69 Å (145° apart)", "Br2": "1 Tl at 2.59 Å and 1 Hg at 2.94 Å (Tl–Br–Hg 126°)", "Br3": "1 Tl at 2.62 Å and 1 Hg at 2.83 Å (Tl–Br–Hg 123°)"}, "lowest_mixture_of_other_formulas": [{"formula": "TlBr3", "space_group": "C2/m", "share_of_atoms": 0.571, "formation_energy_eV_per_atom": -0.577, "structure_is_by_analogy": true}, {"formula": "HgBr2", "space_group": "Cmc2_1", "share_of_atoms": 0.429, "formation_energy_eV_per_atom": -0.542, "structure_is_from": "the Materials Project"}], "energy_above_that_mixture_meV_per_atom": 94}, "notes_on_the_results": {"notes": ["DFT reaches this structure both by itself and after a learned potential has taken the relaxation's first steps. No distortion of lower symmetry was looked for, except any that an order of spins or orbitals brings, so the crystal may be unstable against one.", "The crystal's relaxation moved far from the starting structure.", "Through its 4 Br, Tl shares corners with 4 Hg. Through its 6 Br, Hg shares corners with 4 Tl and 2 Hg (Hg–Br–Hg 145°).", "No moments survive from a start with parallel spins.", "The band gap is direct, at Γ.", "Spin–orbit coupling changes the gap by at most a third, and on average narrows the direct gaps by under a third of the least one, so the bands are taken not to be inverted by it.", "At its size, the gap in r²SCAN+rVV10 is typically 20 to 40% too narrow, by our tests, and can be under half the real one."], "on_the_method": {"known_error": "On compounds with a large volume per atom in our tests, it missed measured formation enthalpies by 0.06 eV per atom and volumes by 1.7% on average. Its competing phases and elements may have used any of our builds. Put on one zero, their energies agreed within 0.13 meV per atom in nine of ten, but about one magnetic run in fifty ended in another state."}}, "run_times": {"relaxation_and_ground_state": ["The learned potential PET-MAD, first guess at the structure, which DFT may not use (14 atoms): 15 s on 4 vCPUs (AMD EPYC).", "r²SCAN+rVV10 single point, 5 runs (14 atoms): from 6 s to 17 s (both of those: 3×3×3 k-mesh, spin-polarised) on 16 vCPUs (Intel Xeon), summing to 54 s.", "r²SCAN+rVV10 single point (14 atoms, 30 k-points): 22 s on 4 vCPUs (Intel Xeon).", "r²SCAN+rVV10 relaxation, 4 runs (14 atoms): from 8 s (45 k-points, 2 steps) to 45 s (36 k-points, 10 steps) on 16 vCPUs (Intel Xeon), summing to 80 s.", "r²SCAN+rVV10 single point with band energies, 2 runs (14 atoms, 63 k-points): 9 s (bands at 5 k-points) and 21 s (bands at 106 k-points) on 16 vCPUs (Intel Xeon).", "r²SCAN+rVV10+SOC single point with band energies, 2 runs (14 atoms, 30 k-points): 22 s (bands at 11 k-points) and 32 s (with a search for the band edges over many further k-points) on 16 vCPUs (Intel Xeon).", "Together these used 61 vCPU-minutes."]}}